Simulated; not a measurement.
{"formula": "La3Te4", "space_group": "I-43d", "property": "relaxed structure and ground state", "method": {"name": "r²SCAN", "program": "VASP 6.6.1", "in_general": "The crystal is relaxed with density functional theory in VASP, a plane-wave PAW code, using r²SCAN, a meta-GGA functional, with spin. DFT starts from a learned potential's guess (PET-MAD or PET-OMat) where that lies near the starting structure, and from the starting structure too where the guess goes far. A few collinear magnetic orders are tried wherever a moment survives, and the relaxation keeps the starting symmetry unless such an order lowers it. All this is at 0 K, for perfectly ordered crystals, without zero-point energy, spin–orbit coupling, a Hubbard U or long-range dispersion forces. VASP gives the energies, forces and stresses, and our own optimiser moves the atoms and the cell, with the stress corrected for the finite cutoff."}, "structure": {"cell": {"a": 9.717}, "sites": [["La", "12a", 0.375, 0, 0.25], ["Te", "16c", 0.0747, 0.0747, 0.0747]], "relaxed_in": "r²SCAN", "starting_structure": "a measured one from the Crystallography Open Database", "before_relaxation": {"space_group": "I-43d", "cell": {"a": 9.619}, "sites": [["La", "12a", 0.375, 0, 0.25], ["Te", "16c", 0.083, 0.083, 0.083]]}}, "values": {"volume_Å3_per_atom": 32.77, "density_g_per_cm3": 6.71, "formation_energy_eV_per_atom": -1.858, "cohesive_energy_eV_per_atom": 4.84, "band_gap_eV": 0.0, "magnetic_order": "none"}, "measured": ["Measured at an unlisted temperature: a = 9.619 Å (Inorganic Materials (USSR) 1, 943, 1965; COD 1537887). The relaxed volume is 3.1% larger. In the measured cell, the relaxed fractional coordinates put every atom within 0.14 Å of its measured place."], "notes_on_the_results": {"notes": ["Relaxed La₃Te₄: space group I-43d, 14 atoms in the primitive cell, 32.77 Å³ per atom, 6.71 g/cm³", "Neighbours: La has 8 Te (4 at 3.27 and 4 at 3.46 Å). Te has 6 La (3 at 3.27 and 3 at 3.46 Å).", "DFT ends in this structure both from the starting structure and from a learned potential's guess.", "Formation energy: −1.858 eV per atom, from double hcp La (space group P6_3/mmc) and trigonal Te (space group P3_121).", "Magnetism: no moments.", "This is the lowest state found from two collinear starts. On the structure relaxed from parallel spins, rougher runs with fewer k-points give the states these energies in meV per La: parallel, −1.1; no moments, 0. With each relaxed and with the full k-points, none of them keeps its moments.", "Band gap (r²SCAN): none, so it is a metal. The density of states at the Fermi level, averaged over about 0.1 eV, is 0.94 per eV per atom."]}, "run_times": {"this_calculation": ["VASP, r²SCAN single point, 5 runs (14 atoms): from 4.2 min (4×4×4 k-mesh, light settings) to 69 min (4×4×4 k-mesh, spin-polarised, light settings) on 4 vCPUs (AMD EPYC), summing to 91 min.", "VASP, r²SCAN single point, 2 runs (14 atoms, 5×5×5 k-mesh, spin-polarised): 5.4 to 23 min each on 16 vCPUs (AMD EPYC).", "The learned potential PET-OMat, finite-difference Hessian to precondition DFT's relaxation, 2 runs (14 atoms): 9 s each on 4 vCPUs (Intel Xeon).", "VASP, r²SCAN relaxation (14 atoms, 4×4×4 k-mesh, 3 steps): 4.7 min on 16 vCPUs (AMD EPYC).", "VASP, r²SCAN relaxation (14 atoms, 3×3×3 k-mesh, 4 steps): 10 min on 4 vCPUs (AMD EPYC).", "VASP, r²SCAN single point with band energies (14 atoms, 5×5×5 k-mesh, bands at 32 k-points): 7.1 min on 16 vCPUs (AMD EPYC).", "Together these used 18 vCPU-hours."]}}